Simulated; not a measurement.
{"formula": "C32H20Cu2Mo4N4O17", "space_group": "P-1", "property": "band gap and magnetic moments under pressure", "method": {"name": "r²SCAN+rVV10, from cells of slightly less and more volume with the shape and atoms relaxed, at 0 K", "program": "dft", "known_error": "In our tests of r²SCAN on nine mostly stiff crystals without moments, the gap's dE/d ln V was on average 1.0 eV from the measured one and its dE/dP 7 meV per GPa, though a soft crystal's error per GPa can be many times that, and those tests say nothing of a magnet's slopes."}, "notes": ["Its molecules, chains or layers are only weakly bound to one another, so the modulus, and any slope per GPa, is rough.", "The remaining notes are on the crystal's structure and ground state.", "r²SCAN binds monovalent Cu in oxides too weakly against divalent Cu and the metal, by about 0.1 eV for each Cu atom in our test against measurement. So it makes Cu₂O unstable against CuO and Cu, though the real one is stable.", "Without a U, the gap in r²SCAN+rVV10 of a compound with moments on an open d shell can be several times too narrow.", "r²SCAN+rVV10 can choose the wrong magnetic order, or give one to a crystal that really has none."], "caution": "Some of these results are doubtful; see the notes after them.", "values": {"gap_slope_with_pressure_meV_per_GPa": -39.4, "gap_slope_with_log_volume_eV": 0.73, "least_direct_gap_slope_with_log_volume_eV": 0.51, "log_moment_slope_with_log_volume": null, "hydrostatic_bulk_modulus_GPa": 18.5}, "structure": {"cell": {"a": 7.386, "b": 10.142, "c": 11.393, "alpha": 78.69, "beta": 87.56, "gamma": 84.25}, "sites": [["N", "2i", 0.1284, 0.4811, 0.6678], ["N", "2i", 0.1703, 0.2618, 0.5741], ["H", "2i", 0.0533, 0.5735, 0.8096], ["H", "2i", 0.1556, 0.7953, 0.7112], ["H", "2i", 0.1508, 0.0589, 0.595], ["H", "2i", 0.2031, 0.4202, 0.0763], ["H", "2i", 0.2878, 0.8221, 0.5013], ["H", "2i", 0.3091, 0.0429, 0.3956], ["H", "2i", 0.4016, 0.709, 0.3295], ["H", "2i", 0.4181, 0.2474, 0.2702], ["H", "2i", 0.4591, 0.5, 0.2494], ["H", "2i", 0.4417, 0.2625, 0.0113], ["Cu", "2i", 0.0631, 0.294, 0.7335], ["Mo", "2i", 0.1333, 0.9958, 0.1384], ["Mo", "2i", 0.4355, 0.0533, 0.8599], ["C", "2i", 0.1129, 0.5878, 0.72], ["C", "2i", 0.17, 0.7128, 0.6629], ["C", "2i", 0.2, 0.146, 0.5359], ["C", "2i", 0.2048, 0.4932, 0.5565], ["C", "2i", 0.2283, 0.686, 0.0881], ["C", "2i", 0.2307, 0.3742, 0.507], ["C", "2i", 0.2428, 0.7268, 0.5483], ["C", "2i", 0.2648, 0.6146, 0.492], ["C", "2i", 0.2892, 0.1379, 0.4263], ["C", "2i", 0.3219, 0.3758, 0.3956], ["C", "2i", 0.3325, 0.4558, 0.0426], ["C", "2i", 0.3492, 0.2524, 0.3555], ["C", "2i", 0.3539, 0.6152, 0.3782], ["C", "2i", 0.3636, 0.5904, 0.037], ["C", "2i", 0.3844, 0.4997, 0.3333], ["C", "2i", 0.4679, 0.3663, 0.0065], ["O", "1a", 0, 0, 0], ["O", "2i", -0.0109, 0.1169, 0.7583], ["O", "2i", 0.0729, 0.1512, 0.1697], ["O", "2i", 0.0819, 0.6417, 0.136], ["O", "2i", 0.2747, 0.8024, 0.0844], ["O", "2i", 0.3315, 0.2137, 0.8045], ["O", "2i", 0.317, 0.939, 0.8132], ["O", "2i", 0.3533, 0.9497, 0.2372], ["O", "2i", 0.3547, 0.0506, 0.0257]], "relaxed_in": "r²SCAN+rVV10", "starting_structure": "a measured one from the Crystallography Open Database"}, "ground_state": {"method": "r²SCAN+rVV10", "program": "dft", "energy_above_hull_meV_per_atom": 191, "band_gap_eV": 1.73, "magnetic_order": "ferromagnetic", "kind_of_order_is_decided_in_this_method": false}, "notes_on_the_results": {"notes": ["With 2% less and more volume (steps of 0.02 in ln V), and the shape and atoms relaxed, in the same magnetic order, the pressure changes by +0.41 and −0.33 GPa, which is a bulk modulus of 18.5 GPa. Each 1% of volume changes a by 0.18%, b by 0.38% and c by 0.54%, and the angles too.", "The r²SCAN+rVV10 gap changes by −17 meV when squeezed and by +12 meV when stretched, so dE/d ln V is 0.73 eV and dE/dP is −39.4 meV per GPa.", "The least direct gap changes by −11 meV when squeezed and by +9 meV when stretched, so its dE/d ln V is 0.51 eV and its dE/dP is −27.3 meV per GPa.", "The moments are too weak for a slope, at 0.031 μB per atom. From the squeezed cell to the stretched one, the integral of the spin density's size is 0.031, 0.031 and 0.031 μB per atom.", "A slope of under 1 eV in the volume is within the method's error, so even its sign is unsure.", "The remaining notes are on the crystal's structure and ground state.", "The magnetic order is undecided, since the lowest states are too close to rank with confidence.", "The gap depends on the order: in r²SCAN+rVV10 and on the same k-points, another state, with opposed spins and no net moment, has a gap that is 0.07 eV wider."]}, "run_times": {"this_property": ["r²SCAN+rVV10 relaxation in a fixed cell, 11 runs (79 atoms, 60 k-points, spin-polarised): from 4.5 min (7 steps) to 11 min (9 steps) on 16 vCPUs (Intel Xeon), summing to 87 min.", "r²SCAN+rVV10 single point with band energies, 3 runs (79 atoms, 60 k-points, bands at 33 k-points, spin-polarised): 96 s to 2.6 min each on 16 vCPUs (Intel Xeon), summing to 5.9 min.", "Together these used 25 vCPU-hours."]}}